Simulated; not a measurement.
{"formula": "Bi4MgTe7", "space_group": "P-3m1", "property": "large polarons", "method": {"name": "r²SCAN+rVV10, by Fröhlich's model and Feynman's solution of it, from the band masses, the Born charges and the vibrations at Γ, with the response to a field in r²SCAN", "program": "dft", "known_error": "In our tests on six simple semiconductors and halides, the electrons' coupling lay within 20% of the value that follows from measurements in five (listed by Devreese, arXiv:cond-mat/0004497) and was half of it in CuCl (whose measured phonon we took from memory), and holes, edges of d or f bands and compounds of Pb, Bi or Po weren't tested."}, "notes": ["Spin–orbit coupling is left out. Where an edge is made of the levels of Bi or Te, other than s levels, it can change that carrier's mass severalfold, and the other values change with the mass.", "Masses are in electron masses, at the polar phonons' energy from each band edge, and α is the Fröhlich coupling. The model leaves out short-range forces, which can trap a carrier whatever its α.", "The remaining notes are on the crystal's structure and ground state.", "The ground state's two gaps alone don't show whether spin–orbit coupling has inverted the bands.", "Without spin–orbit coupling, the gap in r²SCAN+rVV10 of a compound of Pb, Bi or Po can be far wider than the real one, as it is in PbTe and Bi₂Te₃.", "With spin–orbit coupling a gap in r²SCAN+rVV10 is usually too narrow, unless the bands are inverted, so it needn't be nearer the real one than the gap without."], "caution": "Some of these results are doubtful; see the notes after them.", "structure": {"cell": {"a": 4.366, "c": 24.413}, "sites": [["Bi", "2d", "1/3", "2/3", 0.152], ["Bi", "2d", "1/3", "2/3", 0.416], ["Mg", "1a", 0, 0, 0], ["Te", "1b", 0, 0, 0.5], ["Te", "2c", 0, 0, 0.2219], ["Te", "2d", "1/3", "2/3", 0.6547], ["Te", "2d", "1/3", "2/3", 0.9342]], "relaxed_in": "r²SCAN+rVV10", "starting_structure": "a calculated one, made by putting other elements into a structure from the Materials Project or the Crystallography Open Database and relaxing it with the learned potential PET-OMat"}, "values": {"electron_frohlich_coupling": 0.445, "electron_polaron_binding_meV": 7.1, "electron_polaron_mass_m_e": 0.2, "hole_frohlich_coupling": 0.504, "hole_polaron_binding_meV": 8.0, "hole_polaron_mass_m_e": 0.27, "mean_longitudinal_polar_phonon_meV": 16}, "ground_state": {"method": "r²SCAN+rVV10", "program": "dft", "energy_above_hull_meV_per_atom": 4, "magnetic_order": "none"}, "notes_on_the_results": {"notes": ["ε∞ is 19.26 and ε₀ is 58.4, and 1/ε∞ − 1/ε₀, as a mean over directions, is 0.0334. The longitudinal polar modes that screen most lie between 11 and 23 meV.", "Electrons, at Γ: the conductivity mass is 0.18, and α uses ⟨√m⟩² = 0.21. Summed over the polar modes, α is 0.44, and with a mean phonon of 16 meV the length √(ħ/2mω) is 34.2 Å. The polaron is bound by 7.1 meV, and its mass is 0.20. With the band's anisotropy, the coupling is taken to add to the polaron's mass as α = 0.53 would in a round band. By direction and band, the masses run from about 0.13 to 0.79 or more, so one mass stands for them only roughly. Another valley at M, 0.15 eV further from the gap, is left out.", "Holes, at Γ: the conductivity mass is 0.25, and α uses ⟨√m⟩² = 0.26. Summed over the polar modes, α is 0.50, and with a mean phonon of 16 meV the length √(ħ/2mω) is 30.5 Å. The polaron is bound by 8.0 meV, and its mass is 0.27.", "The lowest vibration at Γ, at 15 cm⁻¹, is too near zero to tell whether the crystal would distort.", "With so narrow a calculated gap, ε∞ and a light band's mass can be far off, and the polarons' values with them.", "Spin–orbit coupling more than halves the gap in r²SCAN+rVV10, so these values, which leave it out, may be far off."]}, "run_times": {"this_property": ["r²SCAN+rVV10 finite-difference Γ-point phonons with their ground state (12 atoms, 98 k-points): 99 s on 16 vCPUs (AMD EPYC).", "r²SCAN DFPT permittivity and Born charges with their ground state (12 atoms, 98 k-points, 200-point k-mesh for the density and further k-points of its own for the field's response): 2.6 min on 16 vCPUs (AMD EPYC).", "r²SCAN+rVV10 single point with band energies (12 atoms, 98 k-points, bands at 56 k-points): 13 s on 16 vCPUs (AMD EPYC).", "r²SCAN+rVV10 single point with band energies, 3 runs (12 atoms, 98 k-points, bands at 5 k-points): 14 s each on 4 vCPUs (AMD EPYC), summing to 42 s.", "Together these used 74 vCPU-minutes."]}}